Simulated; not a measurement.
{"formula": "Ba3Ga4O9", "space_group": "P-1", "property": "elastic stiffness", "method": {"name": "r²SCAN, from the stresses under strains of about 1% with the atoms relaxed, at 0 K", "program": "dft", "known_error": "In our tests of r²SCAN on semiconductors and insulators without moments, the bulk modulus was typically 6% from the measured one (167 crystals), and the shear modulus 4%, mostly too high (57)."}, "notes": ["The constants are the independent ones, in Voigt's notation, with x along a and y in the plane of a and b.", "The first three moduli are a polycrystal's, as Hill's means of Reuss's and Voigt's bounds, and they give the sound speeds and the Debye temperature. The hydrostatic bulk modulus is a single crystal's, in the limit of zero pressure. The minimum conductivity is Cahill's estimate of what vibrations alone would carry in the same solid fully disordered, at high temperature, and isn't the crystal's.", "An elastically stable crystal can still have unstable vibrations.", "The remaining notes are on the crystal's structure and ground state.", "The gap in r²SCAN is typically 20 to 30% too narrow, by our tests."], "structure": {"cell": {"a": 7.036, "b": 8.292, "c": 9.959, "alpha": 85.29, "beta": 73.96, "gamma": 73.74}, "sites": [["Ba", "2i", 0.053, 0.0558, 0.1884], ["Ba", "2i", 0.1789, 0.5629, 0.1584], ["Ba", "2i", 0.2962, 0.2181, 0.4654], ["Ga", "2i", 0.2592, 0.7321, 0.433], ["Ga", "2i", 0.3325, 0.5581, 0.7288], ["Ga", "2i", 0.407, 0.1803, 0.8032], ["Ga", "2i", 0.4356, 0.8171, 0.9127], ["O", "2i", 0.0348, 0.7996, 0.3651], ["O", "2i", 0.1925, 0.7173, 0.6246], ["O", "2i", 0.2211, 0.3786, 0.7754], ["O", "2i", 0.2638, 0.0286, 0.8887], ["O", "2i", 0.2846, 0.6718, 0.8927], ["O", "2i", 0.3048, 0.235, 0.1973], ["O", "2i", 0.3912, 0.5146, 0.361], ["O", "2i", 0.4122, 0.7927, 0.1027], ["O", "2i", 0.428, 0.8799, 0.3788]], "relaxed_in": "r²SCAN", "starting_structure": "a calculated one from the Materials Project"}, "values": {"bulk_modulus_GPa": 76.9, "shear_modulus_GPa": 27.0, "young_modulus_GPa": 72.5, "poisson_ratio": 0.34, "elastically_stable": true, "elastic_constants_GPa": {"C11": 116, "C12": 52.3, "C13": 65.9, "C22": 126, "C23": 52.1, "C33": 127, "C44": 28.3, "C55": 28.0, "C66": 21.7, "C14": -2.5, "C15": -7.4, "C16": 5.1, "C24": -8.4, "C25": -11.7, "C26": 2.1, "C34": -6.1, "C35": 0.1, "C36": -2.6, "C45": 0.2, "C46": -1.4, "C56": 7.3}, "density_g_per_cm3": 5.17, "hydrostatic_bulk_modulus_GPa": 75.1, "bulk_modulus_bounds_GPa": [75.1, 78.8], "shear_modulus_bounds_GPa": [25.2, 28.8], "universal_anisotropy_index": 0.77, "bulk_over_shear_modulus": 2.85, "young_moduli_along_x_y_z_GPa": [72.1, 91.1, 79.8], "linear_compressibilities_along_x_y_z_per_TPa": [4.81, 5.16, 3.34], "longitudinal_sound_speed_km_per_s": 4.67, "transverse_sound_speed_km_per_s": 2.28, "mean_sound_speed_km_per_s": 2.57, "debye_temperature_K": 298, "minimum_lattice_thermal_conductivity_W_per_m_K": 0.79}, "ground_state": {"method": "r²SCAN", "program": "dft", "energy_above_hull_meV_per_atom": 0, "magnetic_order": "none"}, "run_times": {"this_property": ["r²SCAN relaxation in a fixed cell for the elastic constants, 6 runs (32 atoms, 40 k-points): from 83 s (5 steps) to 10 min (6 steps) on 4 vCPUs, summing to 23 min.", "r²SCAN relaxation in a fixed cell for the elastic constants, 6 runs (32 atoms, 40 k-points): from 30 s (5 steps) to 56 s (6 steps) on 16 vCPUs, summing to 4.4 min.", "r²SCAN relaxation in a fixed cell for the elastic constants (32 atoms, 40 k-points, 4 steps): 5 s on one H100 GPU.", "Together these used 2.7 vCPU-hours and 5 s of an H100."]}}